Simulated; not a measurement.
{"material": "amorphous Si₅₈B₄₂ oxide", "family": "silicate glasses and oxynitrides", "design": {"base": "Si", "second": "B", "second_percent": 42, "third": null, "third_percent": 0, "fourth": null, "fourth_percent": 0, "nitrogen": 0}, "nominal_atomic_percent": {"B": 15.05, "O": 64.16, "Si": 20.79}, "method": "One cell of this glass, which learned potentials quenched from the melt and DFT then relaxed. One cell's values scatter about the glass's. Springs kept the hot anions from pairing. So fast a quench leaves more disorder than a real glass has, and the composition may really crystallise or unmix. VASP then calculated the cells in r²SCAN+rVV10 at one k-point, without spin. A cell counts as relaxed if no force is over 0.15 eV/Å. A learned potential proposes how the ions follow a strain or a field, and directions in which it slides are pinned. That can leave one cell's modulus a fifth too high. The moduli are Voigt's averages, an upper bound. Neighbours are counted within 1.32 times the cation's usual distance to its three nearest anions, and their means are over the cations. The mean bond length averages each kind of bond's median. The formation energy is from the elements' crystals and molecules, whose runs had their own cutoff and k-meshes, with no correction. The electrons' responses are plain r²SCAN's. The spectrum is of independent electrons on a finer mesh, with the empty bands raised by HSE06's shift. Tauc's line is fitted where α is 30,000 to 200,000 per cm, and no gap is given where it ends well below the cells' lowest transitions. The index is at 633 nm, from ε∞ in a finite field, with that spectrum's dispersion.", "check_against_measurements": {"summary": "Against measurements on dense films and bulk glasses of oxides and oxynitrides, this method's mean error, and its root-mean-square error in a change, were: density 1% low and 5% (45 cases); Young's modulus 18% low and 21% (29 cases); index 1% high and 3% (34 cases); dielectric constant κ 3% low and 37% (76 cases); Tauc gap 13% low and 23% (31 cases, and 1 with no value). Over amorphous materials of all sorts, they were 1% high and 2% for 50 bond lengths, and 1% high and 13% for 53 coordination numbers. No formation energy or thermal conductivity was compared.", "properties": {"density": {"bar": "met", "least_change_taken_as_resolved": "12%"}, "Young's modulus": {"bar": "missed, with an error in a change of 21% (23% among films), against a bar of 11% and 64% for predicting no change", "least_change_taken_as_resolved": "26%"}, "refractive index": {"bar": "missed, with an error in a change of 4.1% among films, against a bar of 3.5% and 19% for predicting no change", "least_change_taken_as_resolved": "7%"}, "dielectric constant κ": {"bar": "missed, with an error in a change of 37% (45% among films), against a bar of 15% and 90% for predicting no change", "least_change_taken_as_resolved": "57%"}, "Tauc gap": {"bar": "missed, with an error in a change of 23%, against a bar of 9% and 39% for predicting no change", "least_change_taken_as_resolved": "26%"}, "mean bond length": {"bar": "missed, with an error in a change of 2.7% among films, against a bar of 2% and 22% for predicting no change", "least_change_taken_as_resolved": "4%"}, "mean coordination number": {"bar": "missed, with an error in a change of 13% (15% among films), against a bar of 10% and 69% for predicting no change", "least_change_taken_as_resolved": "17%"}}}, "atoms_in_the_cell": {"B": 16, "O": 66, "Si": 21}, "density_g_per_cm3": 1.892, "youngs_modulus_gpa": 33.682, "mean_coordination": 3.568, "mean_bond_length_angstrom": 1.53, "formation_energy_ev_per_atom": -2.777, "bulk_modulus_gpa": 19.643, "shear_modulus_gpa": 13.87, "failures": [], "structure_from_the_learned_potential": {"cubic_cell_side_angstrom": 11.626, "positions_angstrom": {"B": [[8.779, 1.001, 6.129], [4.324, 3.404, 5.271], [10.397, 3.857, 10.823], [4.009, 10.706, 1.224], [3.692, 6.518, 2.538], [8.913, 9.713, 3.807], [1.54, 9.042, 0.677], [11.103, 1.491, 6.71], [5.774, 2.51, 0.492], [1.177, 0.084, 8.008], [9.995, 0.256, 0.588], [4.205, 3.721, 7.693], [7.62, 7.39, 8.782], [3.152, 10.233, 7.635], [3.418, 5.643, 4.869], [0.892, 6.221, 9.006]], "O": [[9.836, 3.979, 3.844], [6.666, 8.37, 9.002], [11.211, 2.519, 5.791], [2.209, 5.191, 11.294], [0.097, 6.92, 9.87], [2.008, 7.862, 0.148], [5.355, 11.014, 5.052], [1.749, 9.272, 2.019], [6.891, 1.046, 3.716], [3.263, 4.702, 7.695], [4.904, 8.489, 4.45], [8.719, 2.136, 5.36], [4.941, 9.85, 1.781], [0.13, 6.221, 0.845], [6.387, 8.205, 6.498], [4.655, 3.103, 6.565], [1.706, 6.868, 8.128], [3.326, 4.296, 5.001], [0.908, 11.308, 9.277], [3.795, 10.795, 11.509], [10.581, 9.602, 9.711], [9.984, 5.161, 10.81], [2.858, 6.497, 5.789], [7.026, 8.055, 1.82], [9.928, 0.757, 6.857], [0.918, 4.847, 9.054], [9.451, 2.897, 10.627], [7.088, 6.286, 8.187], [0.069, 3.492, 11.072], [5.877, 10.733, 9.952], [2.457, 6.112, 2.127], [2.137, 11.078, 7.268], [8.863, 1.0, 0.731], [3.518, 10.044, 8.947], [10.485, 1.459, 3.494], [0.81, 11.36, 3.396], [9.975, 10.537, 4.107], [5.684, 8.489, 11.334], [3.85, 9.599, 6.66], [7.739, 0.123, 6.086], [0.891, 9.948, 11.524], [4.331, 7.022, 8.057], [2.391, 2.846, 10.082], [6.943, 2.565, 11.413], [9.149, 8.465, 3.289], [10.659, 0.185, 11.034], [3.996, 0.896, 9.521], [4.102, 6.155, 3.773], [7.624, 10.124, 4.031], [5.737, 2.353, 1.83], [8.121, 9.573, 10.751], [8.911, 7.602, 9.113], [9.878, 7.758, 11.493], [0.566, 1.16, 7.436], [8.644, 5.929, 2.459], [7.135, 6.987, 4.178], [4.586, 2.599, 11.469], [4.717, 3.302, 8.889], [7.244, 3.768, 3.438], [2.899, 10.123, 4.294], [10.477, 11.179, 1.652], [4.974, 2.762, 4.278], [8.846, 3.541, 1.416], [4.515, 7.215, 1.701], [5.506, 6.084, 5.978], [3.174, 11.425, 2.042]], "Si": [[5.803, 6.939, 7.392], [10.848, 11.543, 3.18], [5.535, 8.396, 1.31], [8.625, 4.339, 2.799], [4.252, 9.826, 5.108], [3.029, 6.268, 7.398], [2.135, 10.561, 2.954], [10.092, 2.578, 4.603], [4.274, 11.016, 9.986], [6.883, 11.41, 4.73], [11.605, 10.658, 10.4], [8.494, 2.494, 0.233], [8.015, 7.363, 2.894], [3.953, 2.431, 10.003], [9.387, 8.683, 10.253], [6.244, 2.485, 3.35], [5.943, 7.44, 5.109], [6.579, 9.336, 10.298], [1.745, 6.354, 0.705], [10.823, 6.489, 11.176], [1.422, 4.076, 10.392]]}}, "structure_relaxed_by_dft": {"cubic_cell_side_angstrom": 11.687, "positions_angstrom": {"B": [[8.826, 0.995, 5.957], [4.638, 3.475, 5.59], [10.31, 3.882, 10.91], [3.97, 10.651, 1.14], [3.615, 6.548, 2.605], [8.964, 9.893, 3.548], [1.462, 9.041, 0.596], [11.117, 1.476, 6.695], [5.68, 2.547, 0.743], [1.148, 0.022, 7.952], [10.213, 0.337, 0.49], [4.32, 3.804, 8.015], [7.622, 7.31, 8.861], [3.209, 10.362, 7.531], [3.541, 5.666, 5.003], [0.895, 6.186, 9.125]], "O": [[9.975, 4.08, 3.861], [6.635, 8.282, 9.074], [11.249, 2.575, 5.859], [2.101, 5.122, 11.472], [0.066, 6.876, 9.969], [1.946, 7.825, 0.157], [5.392, 11.154, 4.79], [1.652, 9.353, 1.927], [6.965, 1.149, 3.475], [3.384, 4.786, 7.961], [5.091, 8.582, 4.427], [8.813, 2.14, 5.195], [4.922, 9.839, 1.729], [0.045, 6.234, 0.903], [6.495, 8.358, 6.589], [4.906, 3.258, 6.916], [1.725, 6.854, 8.272], [3.657, 4.317, 5.164], [0.87, 11.177, 9.171], [3.703, 10.622, 11.487], [10.518, 9.582, 9.69], [9.949, 5.2, 10.924], [2.874, 6.445, 5.925], [6.967, 7.992, 1.862], [9.945, 0.72, 6.723], [0.935, 4.809, 9.172], [9.308, 2.964, 10.735], [7.081, 6.266, 8.175], [11.608, 3.467, 11.123], [5.827, 10.671, 10.004], [2.373, 6.144, 2.2], [2.167, 11.19, 7.193], [9.052, 1.01, 0.753], [3.532, 10.11, 8.845], [10.746, 1.584, 3.478], [0.892, 11.401, 3.484], [9.994, 10.75, 3.851], [5.67, 8.407, 11.403], [3.964, 9.801, 6.548], [7.763, 0.146, 5.859], [0.809, 9.878, 11.436], [4.354, 7.16, 8.079], [2.32, 2.77, 10.309], [6.901, 2.397, 0.13], [9.218, 8.631, 3.06], [10.693, 0.137, 10.922], [3.954, 0.845, 9.68], [4.028, 6.229, 3.844], [7.663, 10.281, 3.754], [5.539, 2.8, 2.066], [8.076, 9.525, 10.802], [8.897, 7.527, 9.225], [9.909, 7.801, 11.57], [0.479, 1.102, 7.457], [8.732, 6.014, 2.468], [7.392, 7.189, 4.298], [4.531, 2.435, 0.026], [4.682, 3.313, 9.238], [7.361, 3.919, 3.537], [2.979, 10.048, 4.15], [10.916, 11.485, 1.522], [5.354, 2.728, 4.716], [8.902, 3.551, 1.501], [4.434, 7.221, 1.733], [5.578, 6.27, 5.978], [3.163, 11.431, 1.938]], "Si": [[5.839, 7.086, 7.439], [11.045, 0.044, 3.106], [5.493, 8.355, 1.323], [8.736, 4.43, 2.846], [4.349, 9.925, 4.979], [3.064, 6.308, 7.536], [2.142, 10.578, 2.889], [10.233, 2.656, 4.582], [4.226, 10.985, 10.001], [6.926, 11.554, 4.477], [11.602, 10.617, 10.32], [8.496, 2.473, 0.356], [8.099, 7.455, 2.877], [3.887, 2.352, 10.247], [9.364, 8.667, 10.311], [6.337, 2.655, 3.465], [6.136, 7.607, 5.171], [6.533, 9.276, 10.358], [1.665, 6.342, 0.77], [10.829, 6.506, 11.273], [1.337, 4.016, 10.533]]}}, "run_times": ["melt and quench on the learned potential PET-MAD-S 1.6, 6 runs (98 to 103 atoms): 3,128 to 8,775 s each on 4 vCPUs (AMD EPYC, Intel Xeon).", "r²SCAN+rVV10 relaxation in VASP, 6 runs (98 to 103 atoms): 278 to 1,478 s each on 16 vCPUs (AMD EPYC, Intel Xeon).", "r²SCAN response to a field in VASP, 4 runs (98 to 103 atoms): 693 to 1,328 s each on 16 vCPUs (AMD EPYC, Intel Xeon).", "r²SCAN response to a field in VASP (again, by damped steps, as the Born charges had missed their sum rule), 3 runs (98 to 103 atoms): 1,365 to 3,135 s each on 16 vCPUs (AMD EPYC).", "r²SCAN+rVV10 force constants in VASP, 4 runs (98 to 103 atoms): 321 to 475 s each on 16 vCPUs (AMD EPYC, Intel Xeon).", "r²SCAN+rVV10 elastic constants in VASP, 6 runs (98 to 103 atoms): 625 to 2,068 s each on 16 vCPUs (AMD EPYC, Intel Xeon).", "HSE06 levels in VASP, 4 runs (98 to 103 atoms): 84 to 130 s each on 16 vCPUs (AMD EPYC).", "r²SCAN optical spectrum in VASP, 4 runs (98 to 103 atoms): 345 to 433 s each on 16 vCPUs (AMD EPYC, Intel Xeon)."]}